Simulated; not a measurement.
{"formula": "CaGd4ON4", "space_group": "I4/m", "property": "refractive index and optical absorption", "method": {"name": "r²SCAN by independent particles, moved to HSE06's gap, without excitons, local fields, phonons or spin–orbit coupling", "program": "dft", "known_error": "We have no test on magnets, and in our tests on 54 other crystals with direct gaps over 1.2 eV, it missed the refractive index measured below the gap by 3% on average."}, "notes": ["In a magnet one shift for all transitions is crude, and those within an ion's own shell, which colour many such crystals, are missing. r²SCAN misplaces the f levels of Gd, so the transitions from or to them are unreliable.", "Coordinates of k are in the reciprocal axes of the conventional cell.", "The remaining notes are on the crystal's structure and ground state.", "r²SCAN can choose the wrong magnetic order, or give one to a crystal that really has none."], "caution": "The crystal's structure or ground state is in some doubt; see the notes after the results.", "structure": {"cell": {"a": 7.84, "c": 4.945}, "sites": [["Ca", "2a", 0, 0, 0], ["Gd", "8h", 0.1969, 0.3969, 0], ["O", "2b", 0, 0, 0.5], ["N", "8h", 0.1033, 0.6927, 0]], "relaxed_in": "r²SCAN", "starting_structure": "a calculated one, made by putting other elements into a structure from the Materials Project or the Crystallography Open Database and relaxing it with the learned potential PET-OMat"}, "values": {"refractive_index_at_long_wavelengths": 2.84, "electronic_permittivity": 8.09, "refractive_index_at_589_nm": 2.85, "birefringence_at_long_wavelengths": 0.111, "birefringence_at_589_nm": 0.007, "abbe_number": null, "onset_of_direct_absorption_at_1_per_μm_eV": 1.13, "onset_above_band_gap_eV": 0.39, "onset_of_direct_absorption_at_10_per_μm_eV": 1.66, "direct_absorption_at_589_nm_per_μm": 13, "efficiency_of_an_ideal_solar_cell_0.5_μm_thick_by_direct_absorption_percent": 17.8}, "ground_state": {"method": "r²SCAN", "program": "dft", "energy_above_hull_meV_per_atom": 36, "magnetic_order": "ferromagnetic"}, "notes_on_the_results": {"notes": ["Every transition is moved up by 0.55 eV, which makes the least direct gap 1.13 eV, as in HSE06. The band gap in HSE06 is 0.74 eV, and without phonons nothing is absorbed between the two.", "The transition across r²SCAN's least direct gap, at a point near k = (0.5, 0.33, 0), is weak: its Kane energy 2|p|²/m is 0.70 eV, as a mean over polarisations (1.0 across c and 0.00 along c). The first transition at that point whose mean Kane energy is 1 eV or more lies 0.24 eV higher.", "Some polarisation reaches 1 per μm at 1.13 eV, and at 1.26 eV all of them do, a spread of 0.14 eV. By axis, it is first reached at 1.13 eV across c and 1.26 eV along c.", "Up to 8 eV, the mean ε₂, smoothed by 0.1 eV, has a peak of 4.4 at 2.8 eV.", "Light of 589 nm lies above the direct gap, so the index there is the real part of a complex one, which we haven't tested and which can change fast with the wavelength. The mean index doesn't rise from 656 nm to 486, where it is 2.90 and 2.85, so it has no Abbe number.", "Sunlight (AM1.5G) offers 58.5 mA/cm² above the band gap of 0.74 eV, of which a film 500 nm thick on a mirror, with no reflection at its front, absorbs 42.8 by direct transitions. With only the radiative loss of a perfect absorber with that gap, a film's efficiency would be 17.8%. With so indirect a gap a real film also absorbs with a phonon's help, as silicon does, and could be far more efficient.", "The onsets share the error of HSE06's gap. In our tests on 27 semiconductors to which it gave under 1 eV, HSE06 missed the measured gap by 0.2 eV on average.", "The remaining notes are on the crystal's structure and ground state.", "The gap depends on the magnetic order: on the k-points of the final runs in r²SCAN, an order with opposed spins at +2.3 meV per Gd has a gap about 0.4 eV wider than the given order's.", "In r²SCAN, a gap as narrow as this crystal's is often half the real one, or less."]}, "run_times": {"this_property": ["HSE06 single point with band energies, 2 runs (10 atoms, 45 k-points, bands at 7 k-points, spin-polarised): 16 to 20 s each on 16 vCPUs (AMD EPYC 9R45).", "PBEsol+U single point, 2 runs (10 atoms, 3×3×3 k-mesh, spin-polarised): 7 s each on 4 vCPUs.", "PBEsol+U search for the lowest filling of the orbitals (10 atoms, 3×3×3 k-mesh, spin-polarised, light settings): 9 s on 4 vCPUs (AMD EPYC 9R45).", "r²SCAN single point with independent-particle optics (10 atoms, 256 k-points, 128-point k-mesh for the optics, 154 bands, k·p interpolation between the k-points, spin-polarised): 2.7 min on 4 vCPUs (Intel Xeon).", "r²SCAN single point with independent-particle optics (10 atoms, 256 k-points, 1 k-point for the optics, 67 empty bands, spin-polarised): 99 s on 4 vCPUs (Intel Xeon).", "Together these used 28 vCPU-minutes."]}}